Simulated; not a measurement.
{"formula": "C9H14Cl3HgN", "space_group": "Ama2", "property": "effective masses", "method": {"name": "r²SCAN+rVV10 without spin–orbit coupling or phonons, as the bare bands' conductivity masses, averaged over each edge's carriers at 300 K", "program": "The DFT code and BoltzTraP2 26.3.1", "known_error": "In our tests against HSE06 with spin–orbit coupling, r²SCAN's mean masses were 8% off for the electrons of 12 semiconductors and 13% off for the holes of nine, which were mostly too light."}, "notes": ["A carrier's mass is the harmonic mean over directions.", "The distance to the next band is the least at one k-point, among the states within 0.1 eV of the edge.", "Coordinates of k are in the reciprocal axes of the conventional cell.", "The remaining notes are on the crystal's structure and ground state.", "The gap in r²SCAN+rVV10 is typically 20 to 30% too narrow, by our tests."], "structure": {"cell": {"a": 7.204, "b": 14.358, "c": 12.369}, "sites": [["N", "4b", 0.25, 0.1924, -0.0015], ["H", "4b", 0.25, 0.006, -0.001], ["H", "4b", 0.25, 0.1367, 0.3692], ["H", "4b", 0.25, 0.2432, 0.2133], ["H", "4b", 0.25, 0.3322, 0.9508], ["H", "4b", 0.25, 0.4017, 0.6563], ["H", "4b", 0.25, 0.4672, 0.8422], ["H", "8c", 0.0412, 0.3126, 0.4817], ["H", "8c", 0.0812, 0.1003, 0.9067], ["H", "8c", 0.0836, 0.2176, 0.8609], ["H", "8c", 0.1253, 0.3101, 0.072], ["Hg", "4b", 0.25, 0.0557, 0.6564], ["C", "4b", 0.25, 0.0128, 0.2726], ["C", "4b", 0.25, 0.0354, 0.0798], ["C", "4b", 0.25, 0.1085, 0.2878], ["C", "4b", 0.25, 0.1311, 0.0963], ["C", "4b", 0.25, 0.1688, 0.1996], ["C", "4b", 0.25, 0.2937, 0.0264], ["C", "4b", 0.25, 0.4764, 0.6686], ["C", "8c", 0.0799, 0.1727, 0.9319], ["Cl", "4a", 0, 0, 0.5167], ["Cl", "4b", 0.25, 0.2238, 0.6495], ["Cl", "4b", 0.25, 0.4323, 0.2902]], "relaxed_in": "r²SCAN+rVV10", "starting_structure": "a measured one from the Crystallography Open Database"}, "values": {"electron_mass_mₑ": 1.8, "electron_masses_by_direction_mₑ": {"along a": 1.1, "along b": 2.5, "along c": 2.9}, "electron_density_of_states_mass_mₑ": 1.6, "effective_density_of_conduction_states_at_300_K_per_cm3": 5.2e+19, "conduction_bottom_at": "Γ", "distance_to_the_next_conduction_band_eV": 0.3, "hole_mass_mₑ": 2.9, "hole_masses_by_direction_mₑ": {"along a": 1.1, "along b": 19, "along c": 26}, "hole_density_of_states_mass_mₑ": 3.9, "effective_density_of_valence_states_at_300_K_per_cm3": 2e+20, "valence_top_at": "zone-boundary point k = (0, 1, 0)", "distance_to_the_next_valence_band_eV": 0.12}, "ground_state": {"method": "r²SCAN+rVV10", "program": "dft", "energy_above_hull_meV_per_atom": 135, "magnetic_order": "none"}, "notes_on_the_results": {"notes": ["The remaining notes are on the crystal's structure and ground state.", "Its volume ends 5% smaller than in the measured structure from which it began. The calculation leaves out thermal and zero-point expansion."]}, "run_times": {"this_property": ["r²SCAN+rVV10 single point with band energies, 5 runs (56 atoms, 16 k-points): from 24 s (bands at 24 k-points) to 2.0 min (bands at 320 k-points) on 16 vCPUs (AMD EPYC), summing to 6.7 min.", "BoltzTraP2, band interpolation and Boltzmann transport (56 atoms, 8 bands, 270 irreducible k-points): 3 s on 4 vCPUs (AMD EPYC).", "Together these used 1.8 vCPU-hours."]}}